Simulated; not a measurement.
{"formula": "RbNb4Cl11", "space_group": "Pmma", "property": "relaxed structure and formation energy", "method": {"name": "r²SCAN", "program": "dft", "known_error": "On oxides and halides in our tests, it missed measured formation enthalpies by 0.07 eV per atom and volumes by 1% on average. Its competing phases and elements may have used any of our builds. Put on one zero, their energies agreed within 0.13 meV per atom in nine of ten, but about one magnetic run in fifty ended in another state."}, "notes": ["A learned potential took the relaxation's first steps, and DFT finished it. No distortion of lower symmetry was looked for, except any that an order of spins or orbitals brings, so the crystal may be unstable against one.", "The hull is built from a list of measured and predicted phases of these elements, in the same method. Most of those were relaxed by a learned potential and then loosely by DFT, which in a few left the potential's cell as it was.", "In our tests the cohesive energies of 22 transition metals missed by 0.4 eV per atom on average, and a compound carries its elements' errors in proportion.", "A label such as Nb1 counts that element's sites, in the structure's order.", "The formation energy is relative to bcc Rb, bcc Nb and Cl₂ molecules.", "Our list of phases has no other structure of this formula, so none was compared."], "caution": "Some of these results are doubtful; see the notes after them.", "structure": {"cell": {"a": 16.225, "b": 6.946, "c": 6.755}, "sites": [["Rb", "2e", 0.25, 0, 0.4813], ["Nb", "4g", 0, 0.2867, 0], ["Nb", "4j", 0.1411, 0.5, 0.8811], ["Cl", "2f", 0.25, 0.5, 0.5946], ["Cl", "4i", 0.0829, 0, 0.1409], ["Cl", "4j", 0.085, 0.5, 0.216], ["Cl", "4k", 0.25, 0.2668, 0.0198], ["Cl", "8l", 0.0796, 0.2471, 0.6853]], "relaxed_in": "r²SCAN", "before_relaxation": {"source": "a measured one from the Crystallography Open Database", "space_group": "Pmma", "cell": {"a": 16.211, "b": 6.902, "c": 6.579}, "sites": [["Rb", "2e", 0.25, 0, 0.4887], ["Nb", "4g", 0, 0.2848, 0], ["Nb", "4j", 0.1423, 0.5, 0.877], ["Cl", "2f", 0.25, 0.5, 0.5835], ["Cl", "4i", 0.0834, 0, 0.145], ["Cl", "4j", 0.0849, 0.5, 0.2195], ["Cl", "4k", 0.25, 0.2646, 0.0191], ["Cl", "8l", 0.0795, 0.2456, 0.6784]]}}, "values": {"formation_energy_eV_per_atom": -1.669, "energy_above_hull_meV_per_atom": 0, "cohesive_energy_eV_per_atom": 4.22, "band_gap_eV": 0.65, "gap_is_direct": false, "least_direct_gap_eV": 0.68, "density_g_per_cm3": 3.69, "volume_Å3_per_atom": 23.79, "magnetic_order": "none", "dimensions_of_bonding": 3, "is_polar": false, "nearest_neighbours_Å": {"Nb–Cl": 2.41, "Rb–Cl": 3.53}, "neighbours": {"Rb": "12 Cl (10 at 3.53 to 3.63 and 2 at 4.08 Å) [distorted RbCl₁₂ anticuboctahedron; 4 more Cl at 4.74 Å]", "Nb1": "6 Cl (4 at 2.50 and 2 at 2.58 Å) and 3 Nb (2 at 2.84 and 1 at 2.96 Å) [NbCl₆ octahedron, angles 79 to 107°]", "Nb2": "6 Cl at 2.41 to 2.62 Å and 2 Nb at 2.84 Å [NbCl₆ octahedron, angles 78 to 111°]", "Cl1": "2 Nb at 2.62 Å (85° apart) and 2 Rb at 3.56 Å", "Cl2": "2 Nb at 2.58 Å (101° apart) and 1 Rb at 3.56 Å", "Cl3": "3 Nb (1 at 2.44 and 2 at 2.50 Å)", "Cl4": "2 Nb at 2.57 Å (87° apart) and 2 Rb at 3.63 and 4.08 Å", "Cl5": "2 Nb at 2.41 and 2.50 Å (71° apart) and 1 Rb at 3.53 Å"}, "lowest_mixture_of_other_formulas": [{"formula": "Nb3Cl8", "space_group": "P-3m1", "share_of_atoms": 0.458, "formation_energy_eV_per_atom": -1.587, "structure_is_from": "the Materials Project"}, {"formula": "Rb2Nb3Cl9", "space_group": "C2/m", "share_of_atoms": 0.438, "formation_energy_eV_per_atom": -1.785, "structure_is_from": "the Materials Project"}, {"formula": "Nb3Cl7", "space_group": "Cmce", "share_of_atoms": 0.104, "formation_energy_eV_per_atom": -1.545, "structure_is_from": "the Materials Project"}], "energy_above_that_mixture_meV_per_atom": 0}, "measured": ["Measured at an unlisted temperature: a = 16.211 Å, b = 6.902 Å and c = 6.579 Å (Ströbele and Meyer, Zeitschrift für anorganische und allgemeine Chemie 628, 1022, 2002; COD 1535259). The relaxed volume is 3.4% larger. In the measured cell, the relaxed fractional coordinates put every atom within 0.08 Å of its measured place.", "Measured: volume 23.01 Å³/atom (diffraction)."], "notes_on_the_results": {"notes": ["With a gap as narrow as this crystal's, r²SCAN can put the wrong valley lowest, as it does in Ge.", "Through its 6 Cl, Nb1 shares edges with 4 Nb. Through its 6 Cl, Nb2 shares a face with 1 Nb, and edges with 2 Nb. That count leaves out Rb.", "The relaxed crystal is itself among the listed phases, one from the Materials Project, and the Materials Project or the COD lists a sample in its space group.", "No lower state came from starting with parallel or opposed spins.", "The band gap is indirect, from Γ to the zone-boundary point k = (0, 0, 0.5). The least direct gap lies at the zone-boundary point k = (0, 0, 0.5). Here k is in the reciprocal axes of the conventional cell.", "At its size, the gap in r²SCAN is typically 20 to 40% too narrow, by our tests, and can be under half the real one."]}, "run_times": {"relaxation_and_ground_state": ["The learned potential PET-MAD, first guess at the structure, which DFT may not use (32 atoms): 14 s on 4 vCPUs (AMD EPYC).", "r²SCAN single point, 4 runs (32 atoms): from 14 s (18 k-points, spin-polarised) to 24 s (18 k-points, spin-polarised, light settings) on 16 vCPUs (AMD EPYC), summing to 73 s.", "r²SCAN single point (32 atoms, 18 k-points, light settings): 20 s on 4 vCPUs (AMD EPYC).", "r²SCAN relaxation (32 atoms, 36 k-points, 7 steps): 23 s on 16 vCPUs (AMD EPYC).", "r²SCAN single point with band energies, 3 runs (32 atoms, 32 k-points): from 16 s (bands at 8 k-points) to 24 s (bands at 71 k-points) on 16 vCPUs (AMD EPYC), summing to 63 s.", "Together these used 45 vCPU-minutes."]}}